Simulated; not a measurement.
{"formula": "BiMnO3", "space_group": "C2/c", "property": "relaxed structure and ground state", "method": {"name": "vdW-DF-cx", "program": "VASP 6.6.1", "in_general": "The crystal is relaxed with density functional theory in VASP, a plane-wave PAW code, using vdW-DF-cx, a nonlocal van der Waals functional, with spin. DFT starts from a learned potential's guess (PET-MAD or PET-OMat) where that lies near the starting structure, and from the starting structure too where the guess goes far. A few collinear magnetic orders are tried wherever a moment survives, and the relaxation keeps the starting symmetry unless such an order lowers it. All this is at 0 K, for perfectly ordered crystals, without zero-point energy, spin–orbit coupling or a Hubbard U. VASP gives the energies, forces and stresses, and our own optimiser moves the atoms and the cell, with the stress corrected for the finite cutoff.", "caveats": ["This functional's exchange is a GGA's, which makes a magnetic insulator's gap far too narrow, or closes it. In our test rev-vdW-DF2 gave NiCl₂ 1.0 eV, where HSE06 gave 4.2.", "The ground state's runs didn't search the filling of the open d or f shell, so a state of lower energy, perhaps with a gap, may have been missed."]}, "notes": ["This functional's exchange is a GGA's, which makes a magnetic insulator's gap far too narrow, or closes it. In our test rev-vdW-DF2 gave NiCl₂ 1.0 eV, where HSE06 gave 4.2."], "values": {"volume_Å3_per_atom": 11.97, "density_g_per_cm3": 8.66, "formation_energy_eV_per_atom": -1.536, "band_gap_eV": 0.0, "magnetic_order": "ferromagnetic", "net_spin_moment_μB_per_formula_unit": 4.0, "largest_atomic_spin_moment_μB": 3.39}, "structure": {"cell": {"a": 9.51, "b": 5.507, "c": 9.644, "beta": 108.58}, "sites": [["Bi", "8f", 0.1326, 0.2196, 0.6274], ["Mn", "4c", 0.25, 0.25, 0], ["Mn", "4e", 0, 0.236, 0.25], ["O", "8f", 0.0881, 0.1959, 0.0858], ["O", "8f", 0.1534, 0.4646, 0.3724], ["O", "8f", 0.1471, 0.0315, 0.8424]], "relaxed_in": "vdW-DF-cx", "starting_structure": "a calculated one from the Materials Project", "before_relaxation": {"space_group": "C2/c", "cell": {"a": 9.709, "b": 5.7, "c": 10, "beta": 110.85}, "sites": [["Bi", "8f", 0.137, 0.2177, 0.6236], ["Mn", "4c", 0.25, 0.25, 0], ["Mn", "4e", 0, 0.213, 0.25], ["O", "8f", 0.096, 0.1747, 0.079], ["O", "8f", 0.1464, 0.4334, 0.3716], ["O", "8f", 0.1494, 0.0433, 0.8344]]}}, "notes_on_the_results": {"notes": ["Relaxed BiMnO₃: space group C2/c, 20 atoms in the primitive cell, 11.97 Å³ per atom, 8.66 g/cm³", "Neighbours: Bi has 8 O at 2.27 to 2.95 Å [2 more O at 3.12 to 3.20 Å]. Mn1 has 6 O (2 at 1.94, 2 at 1.99 and 2 at 2.03 Å) [MnO₆ octahedron, angles 84 to 96°]. Mn2 has 6 O (2 at 2.00 and 4 at 2.03 Å) [MnO₆ octahedron, angles 82 to 102°]. O1 has 2 Mn at 1.99 and 2.03 Å (151° apart) and 2 Bi at 2.34 and 2.43 Å. O2 has 2 Mn at 2.00 and 2.03 Å (162° apart) and 3 Bi (1 at 2.27, 1 at 2.87 and 1 at 2.89 Å). O3 has 2 Mn at 1.94 and 2.03 Å (154° apart) and 3 Bi (1 at 2.28, 1 at 2.65 and 1 at 2.95 Å). The shortest Bi–Mn distance is 3.20 Å, Bi–Bi 3.78 Å and Mn–Mn 3.87 Å.", "Formation energy: −1.536 eV per atom, from rhombohedral Bi (space group R-3m), antiferromagnetic fcc Mn (space group Fm-3m, not its usual form) and O₂ molecules.", "Magnetism: ferromagnetic, with a net moment of 4.00 μB per formula unit (μ₀M = 0.779 T). The pairs that O bridges at over 140° are Mn–O–Mn at 3.87 to 3.98 Å (151 to 162°). The moments within atomic spheres, whose radii are about 0.4 of each atom's shortest bond and so grow with it, are Mn1 3.13, Mn2 3.39, O1 0.05, O2 0.06, O3 0.04 μB.", "This is the lowest state found from 15 collinear starts. On the structure relaxed from parallel spins, rougher runs with fewer k-points give the states these energies in meV per Mn, by the share of pairs that are opposed: parallel, 0; none of Mn1–Mn2 at 3.87 Å, half at 3.89 Å, none at 3.98 Å and half of Mn2–Mn2 at 5.48 Å, +13.6; half of Mn1–Mn2 at 3.87 Å, half at 3.89 Å, half at 3.98 Å and all of Mn2–Mn2 at 5.48 Å, +50; all of Mn1–Mn2 at 3.87 Å, all at 3.89 Å, all at 3.98 Å and none of Mn2–Mn2 at 5.48 Å, +253. With each relaxed and with the full k-points, the best other state of short period (none of Mn1–Mn2 at 3.87 Å, all at 3.89 Å, none at 3.98 Å and all of Mn2–Mn2 at 5.48 Å) lies 26 meV per Mn higher. An order that turns over less often, as with two layers up and two down, or unevenly, as with one spin in four, lies closer to parallel spins, at +12.0 meV per Mn with the full k-points, but isn't counted as the best other state. The list leaves out further states, from +55 up.", "Band gap (vdW-DF-cx): none, as the valence and conduction bands overlap, by at least 0.32 eV. The density of states at the Fermi level, averaged over about 0.1 eV, is 0.13 per eV per atom. Its spin polarisation is 100%, in favour of the majority spin. It is a half-metal: the minority spin has a gap of 2.27 eV, with the Fermi level 2.13 eV above the gap's lower edge."]}, "run_times": {"this_calculation": ["VASP, vdW-DF-cx single point, 22 runs (spin-polarised): from 71 s (20 atoms, 24 k-points, light settings) to 2.6 h (80 atoms, 48 k-points) on 32 vCPUs, summing to 7.3 h.", "The learned potential PET-OMat, finite-difference Hessian to precondition DFT's relaxation, 5 runs: from 10 s (20 atoms) to 23 s (80 atoms) on 4 vCPUs, summing to 69 s.", "VASP, vdW-DF-cx relaxation, 5 runs (spin-polarised): from 15 min (20 atoms, 81 k-points, 7 steps) to 3.3 h (40 atoms, 48 k-points, 15 steps) on 32 vCPUs, summing to 9.6 h.", "VASP, vdW-DF-cx relaxation, unfinished (80 atoms, 24 k-points, spin-polarised): 10 h on 32 vCPUs (AMD EPYC).", "VASP, vdW-DF-cx single point with band energies (20 atoms, 192 k-points, bands at 290 k-points, spin-polarised): 26 min on 32 vCPUs (AMD EPYC).", "Together these used 873 vCPU-hours."]}}